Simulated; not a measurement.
{"material": "V₃Ir on AlGaN₂(10-10)", "family": "contacts to nitride semiconductors", "design": {"semiconductor": "AlGaN2", "face": "(10-10)", "contact": "V3Ir"}, "name": "V₃Ir on AlGaN₂(10-10)", "semiconductor": "AlGaN2", "semiconductor_face": "(10-10)", "contact": "V3Ir", "contact_structure": "relaxed from COD 1523683", "contact_space_group": "Pm-3n", "spin": "none, so any magnetic order is left out", "terminating_element": null, "segregated_element": null, "method": "Periodic cells of alternating semiconductor and contact, each with two interfaces and its own orientation of the contact, which takes the strain. The learned potential PET-MAD chose each cell's endings and arrangement. Our DFT code then relaxed all but the semiconductor's middle in r²SCAN (with that build's own PAW datasets, at 570 eV). That build's own runs of the bulk crystals set its energies and levels against tables of the crystals' lattices, energies of formation and HSE06 band edges. Those tables and the comparison with measurements were made beforehand, with older builds of our DFT code. A barrier joins r²SCAN's Fermi level to the bulk's HSE06 band edges through the electrostatic potential in that middle, with spin–orbit coupling in the valence edge. It is the named face's, and the interface energy is the mean of that face's and the opposite one's. The interface energy is against the bulk semiconductor and the strained contact, whose strain energy is the learned potential's, at the chemical potentials given, which are in the middle of any range that is left free, and against the pure element for any added atoms. That with no reservoir has each cell at the potentials that favour it least, of those that the two crystals allow with the difference between the two mixed elements held as given. A relaxation has settled once its forces are under 0.12 eV/Å and the next step promises under 0.03 eV, or once they are under 0.35 eV/Å and two steps have gained under 0.03 eV.", "check_against_measurements": {"summary": "This method failed its comparison with measurements on such contacts. Against published electron barriers of 13 contacts on GaN and AlN, it was 1.16 eV off (root mean square), though studies of n-type and p-type layers differ by more than that among themselves. Within one study, the difference between two contacts was 1.00 eV off, which is worse than the 0.42 eV of predicting none. AlGaN₂, BN, most compounds and interface energies are unchecked. That comparison came before the search was made to favour stoichiometric faces, and a rerun of most of its cases was still worse than predicting none. The calculated gaps of GaN and AlN are 3.15 and 5.61 eV, against a measured 3.43 (Liu et al., MRS Proceedings) and 6.02 (Physical Review B 82, 075208, 2010). So these values are this method's, and aren't known to be a real contact's.", "properties": {}}, "notes": ["with one cell, the barrier is that of the arrangement found, and another search could give a different one", "this face is nonpolar, but the ordered crystal's two sides differ, so the barrier is one side's, and is rough, as the potential's slope in the semiconductor's middle is followed in a straight line to the face", "every interface is clean and at 0 K; the search lets the outer 3 to 4 Å of each crystal mix, which for a reactive metal can take up most or all of the contact, as that may be only 11 Å thick", "the search is short and can miss the lowest arrangement, and the barriers have no image lowering or band bending", "the k-mesh is shifted to leave out the zone's centre, so states at a band's very edge aren't sampled; a negative barrier means that the Fermi level lies in the band, and its size is rough", "VASP supplied the band edges' small steps from the k-mesh to the true extrema, and the spin–orbit shift", "the two mixed elements' chemical potentials differ as the energies of formation of AlN and GaN do, or as nearly as the contact allows", "in choosing the cells, any more or less N than a stoichiometric face has was priced at whichever end of the semiconductor's range of chemical potentials favours it least", "AlGaN₂ is an ordered crystal, which stands for the alloy with equal parts"], "electron_barrier_eV": 1.65, "hole_barrier_eV": 2.53, "hse06_band_gap_eV": 4.18, "interface_energy_J_per_m2": 2.22, "interface_energy_with_no_reservoir_J_per_m2": 2.43, "values_are": "means over the cells", "cells_without_a_result": 0, "barrier_standard_error_eV": 0.27, "barrier_standard_error_is": "from the 0.27 eV by which such a contact's cells usually scatter", "chemical_potentials_against_the_elements_eV": {"Al": -2.6, "Ga": -0.65, "N": -0.65, "V": -0.38, "Ir": -1.13}, "cells": [{"contact_face": "(100)", "contact_strains_percent": [1.1, -6.5], "area_angstrom2": 64.1, "formula": "Al36Ga40Ir18N78V55", "electron_barrier_eV": 1.65, "hole_barrier_eV": 2.53, "interface_energy_J_per_m2": 2.22, "rough_electron_barrier_at_the_opposite_face_eV": 1.33, "k_mesh": [4, 4, 1], "largest_force_eV_per_angstrom": 0.052, "relaxation_settled": true, "thickest_mixed_layer_angstrom": 0.4, "contact_atoms": 73, "contact_atoms_over_3.6_angstrom_from_the_semiconductors": 46, "structure_from_the_learned_potential": {"lattice_angstrom": [[-6.291, 0.0, 0.0], [-3.145, -10.195, 0.0], [-2.865, -3.611, 41.427]], "species": ["V", "V", "V", "V", "Ir", "V", "V", "Ir", "V", "V", "Ir", "V", "V", "V", "Ga", "N", "N", "Ga", "N", "N", "Ga", "Ga", "N", "Al", "Al", "Al", "N", "Al", "N", "N", "N", "N", "Ga", "Ga", "N", "N", "Ga", "Ga", "Al", "Al", "N", "N", "Al", "Al", "N", "N", "N", "N", "N", "N", "Ga", "Ga", "Ga", "Ga", "Al", "N", "Al", "N", "Al", "N", "Al", "N", "Ga", "N", "Ga", "N", "Ga", "N", "Ga", "N", "Al", "N", "Al", "N", "Al", "N", "Al", "N", "Ga", "N", "Ga", "N", "Ga", "N", "Ga", "N", "Al", "N", "Al", "N", "Al", "N", "Al", "N", "Ga", "N", "Ga", "N", "Ga", "N", "Ga", "N", "Al", "N", "Al", "N", "Al", "N", "Al", "N", "Ga", "N", "Ga", "N", "Ga", "N", "Ga", "N", "Al", "N", "Al", "N", "Al", "N", "Al", "N", "Ga", "N", "Ga", "N", "Ga", "N", "Ga", "N", "Al", "Al", "Al", "Al", "N", "N", "N", "N", "N", "N", "N", "Ga", "N", "Ga", "Ga", "Ga", "Al", "Al", "Al", "N", "Al", "N", "N", "N", "N", "N", "N", "Ga", "N", "Ga", "Ga", "Ga", "V", "V", "V", "N", "V", "N", "Ir", "V", "V", "V", "Ir", "V", "Ir", "V", "V", "V", "V", "V", "V", "V", "V", "V", "Ir", "Ir", "Ir", "V", "V", "V", "Ir", "Ir", "Ir", "V", "V", "V", "V", "V", "V", "V", "V", "V", "V", "V", "V", "V", "V", "V", "Ir", "Ir", "Ir", "V", "V", "V", "Ir", "Ir", "Ir", "V", "V", "V", "V", "V", "V"], "cartesian_positions_angstrom": [[-1.94, -5.665, -16.369], [-5.168, -9.135, -16.358], [-5.09, -2.282, -16.232], [-1.277, -1.432, -15.348], [-3.568, -7.323, -15.335], [-2.757, -3.298, -15.288], [-7.497, -8.244, -15.283], [-6.599, -3.885, -15.105], [-5.876, -6.559, -15.12], [-9.108, -9.981, -15.044], [-3.663, -0.665, -14.896], [-4.319, -4.84, -14.84], [-1.841, -5.635, -14.021], [-4.975, -9.198, -13.946], [-5.914, -1.994, -13.472], [-6.28, -5.251, -13.465], [-3.157, -4.422, -13.275], [-2.935, -2.304, -13.105], [-3.367, -9.636, -13.085], [-6.482, -9.667, -13.029], [-3.034, -7.692, -12.998], [-6.664, -7.618, -12.967], [-6.205, -1.898, -11.511], [-6.27, -5.161, -11.456], [-3.155, -5.059, -11.406], [-0.028, -0.015, -11.309], [-3.094, -1.885, -11.31], [-3.194, -0.003, -11.238], [-3.181, -6.957, -11.251], [-6.325, -7.031, -11.217], [-1.539, -4.517, -10.545], [-4.734, -4.524, -10.53], [-1.481, -2.571, -10.488], [-4.71, -2.578, -10.474], [-4.737, -9.64, -10.401], [-7.917, -9.625, -10.39], [-4.739, -7.687, -10.372], [-7.91, -7.668, -10.322], [-7.853, -5.087, -8.652], [-4.721, -5.097, -8.649], [-1.539, -1.91, -8.673], [-4.714, -1.906, -8.666], [-1.574, -0.014, -8.584], [-4.736, -0.012, -8.576], [-4.727, -6.988, -8.598], [-7.879, -6.976, -8.568], [-3.142, -4.514, -7.764], [-6.286, -4.519, -7.747], [-6.299, -9.627, -7.707], [-3.156, -9.62, -7.694], [-3.131, -2.56, -7.74], [-6.276, -2.566, -7.714], [-6.296, -7.657, -7.684], [-3.161, -7.653, -7.674], [-3.145, -5.08, -5.905], [-3.148, -6.973, -5.889], [-6.29, -5.087, -5.899], [-6.291, -6.98, -5.894], [-3.146, -10.191, -5.877], [-6.289, -1.888, -5.913], [-6.291, -10.193, -5.883], [-3.143, -1.892, -5.926], [-4.718, -7.645, -4.994], [-4.718, -9.611, -4.994], [-7.864, -7.645, -4.994], [-7.864, -9.611, -4.994], [-1.573, -2.548, -4.994], [-1.573, -4.514, -4.994], [-4.718, -2.548, -4.994], [-4.718, -4.514, -4.994], [-1.573, -5.086, -3.178], [-7.864, -6.978, -3.178], [-4.718, -5.086, -3.178], [-4.718, -6.978, -3.178], [-7.864, -10.184, -3.178], [-4.718, -1.881, -3.178], [-4.718, -10.184, -3.178], [-1.573, -1.881, -3.178], [-3.145, -7.645, -2.27], [-3.145, -9.611, -2.27], [-6.291, -7.645, -2.27], [-6.291, -9.611, -2.27], [-6.291, -2.548, -2.27], [-6.291, -4.514, -2.27], [-3.145, -2.548, -2.27], [-3.145, -4.514, -2.27], [-6.291, -5.086, -0.454], [-6.291, -6.978, -0.454], [-3.145, -5.086, -0.454], [-3.145, -6.978, -0.454], [-6.291, -10.184, -0.454], [-3.145, -1.881, -0.454], [-3.145, -10.184, -0.454], [-6.291, -1.881, -0.454], [-7.864, -7.645, 0.454], [-7.864, -9.611, 0.454], [-4.718, -7.645, 0.454], [-4.718, -9.611, 0.454], [-4.718, -2.548, 0.454], [-4.718, -4.514, 0.454], [-1.573, -2.548, 0.454], [-1.573, -4.514, 0.454], [-4.718, -5.086, 2.27], [-4.718, -6.978, 2.27], [-1.573, -5.086, 2.27], [-7.864, -6.978, 2.27], [-4.718, -10.184, 2.27], [-1.573, -1.881, 2.27], [-7.864, -10.184, 2.27], [-4.718, -1.881, 2.27], [-6.291, -7.645, 3.178], [-6.291, -9.611, 3.178], [-3.145, -7.645, 3.178], [-3.145, -9.611, 3.178], [-3.145, -2.548, 3.178], [-3.145, -4.514, 3.178], [-6.291, -2.548, 3.178], [-6.291, -4.514, 3.178], [-3.145, -5.086, 4.994], [-3.145, -6.978, 4.994], [-6.291, -5.086, 4.994], [-6.291, -6.978, 4.994], [-3.145, -10.184, 4.994], [-6.291, -1.881, 4.994], [-6.291, -10.184, 4.994], [-3.145, -1.881, 4.994], [-4.716, -7.642, 5.891], [-4.715, -9.608, 5.899], [-7.866, -7.637, 5.892], [-7.863, -9.602, 5.894], [-1.572, -2.543, 5.899], [-1.578, -4.507, 5.911], [-4.717, -2.546, 5.888], [-4.72, -4.509, 5.903], [-4.707, 0.013, 7.686], [-1.554, 0.01, 7.695], [-4.732, -5.09, 7.701], [-1.594, -5.084, 7.716], [-4.708, -1.877, 7.718], [-7.872, -6.975, 7.726], [-4.715, -6.98, 7.725], [-1.566, -1.885, 7.748], [-6.279, -9.618, 8.585], [-6.302, -4.496, 8.612], [-3.123, -9.611, 8.612], [-6.292, -7.65, 8.604], [-3.183, -4.514, 8.648], [-6.263, -2.537, 8.626], [-3.155, -2.554, 8.628], [-3.146, -7.639, 8.639], [-3.093, -0.013, 10.354], [-6.341, -5.084, 10.381], [-6.247, 0.013, 10.401], [-6.306, -6.961, 10.418], [-3.233, -5.072, 10.45], [-6.231, -1.877, 10.486], [-3.143, -6.96, 10.497], [-3.145, -1.905, 10.494], [-4.687, -9.519, 11.173], [-7.787, -9.614, 11.249], [-1.628, -4.516, 11.266], [-1.537, -2.565, 11.299], [-4.834, -4.47, 11.421], [-7.832, -7.64, 11.439], [-4.747, -7.479, 11.445], [-4.701, -2.472, 11.541], [-7.879, -5.455, 12.959], [-4.852, -9.477, 13.018], [-7.396, -9.856, 13.082], [-1.346, -2.027, 13.107], [-5.354, -4.962, 13.251], [-4.536, -1.574, 13.39], [-6.462, -7.523, 13.939], [-4.078, -6.882, 14.177], [-2.74, -1.513, 14.229], [-7.186, -3.419, 14.274], [-6.379, -0.701, 14.181], [-8.86, -8.335, 14.262], [-3.308, -4.37, 14.38], [-4.884, -2.629, 15.169], [-7.875, -5.91, 15.418], [-4.962, -9.321, 15.444], [-4.061, -5.072, 16.646], [-0.916, -1.65, 16.562], [-7.201, -8.42, 16.553], [-2.497, -3.333, 16.626], [-8.788, -10.167, 16.533], [-5.647, -6.782, 16.551], [-6.396, -4.225, 16.62], [-3.327, -0.813, 16.624], [-3.285, -7.602, 16.631], [-7.997, -5.916, 17.819], [-4.859, -2.512, 17.794], [-4.85, -9.302, 17.793], [-3.283, -4.21, 19.031], [-6.428, -0.81, 18.992], [-6.426, -7.607, 19.008], [-2.495, -1.653, 19.004], [-8.784, -8.451, 19.015], [-5.642, -5.057, 19.044], [-7.21, -3.374, 19.006], [-4.076, 0.036, 19.021], [-4.073, -6.767, 19.038], [-7.999, -5.909, 20.242], [-4.859, -2.508, 20.215], [-4.855, -9.308, 20.213], [-4.07, -5.045, 21.447], [-0.918, -1.65, 21.427], [-7.214, -8.444, 21.431], [-2.492, -3.363, 21.431], [-8.784, -10.158, 21.416], [-5.644, -6.766, 21.448], [-6.43, -4.204, 21.454], [-3.279, -0.811, 21.417], [-3.28, -7.61, 21.436], [-7.998, -5.906, 22.666], [-4.865, -2.511, 22.651], [-4.845, -9.301, 22.64], [-3.26, -4.198, 23.84], [-6.418, -0.794, 23.83], [-6.438, -7.619, 23.858], [-2.498, -1.67, 23.823], [-8.781, -8.433, 23.9], [-5.668, -5.051, 23.885], [-7.204, -3.382, 23.917], [-4.069, 0.047, 23.807], [-4.046, -6.756, 23.822]]}, "structure_relaxed_in_r2scan": {"lattice_angstrom": [[-6.291, 0.0, 0.0], [-3.145, -10.195, 0.0], [-2.812, -3.68, 41.421]], "species": ["V", "V", "V", "V", "Ir", "V", "V", "Ir", "V", "V", "Ir", "V", "V", "V", "Ga", "N", "N", "Ga", "N", "N", "Ga", "Ga", "N", "Al", "Al", "Al", "N", "Al", "N", "N", "N", "N", "Ga", "Ga", "N", "N", "Ga", "Ga", "Al", "Al", "N", "N", "Al", "Al", "N", "N", "N", "N", "N", "N", "Ga", "Ga", "Ga", "Ga", "Al", "N", "Al", "N", "Al", "N", "Al", "N", "Ga", "N", "Ga", "N", "Ga", "N", "Ga", "N", "Al", "N", "Al", "N", "Al", "N", "Al", "N", "Ga", "N", "Ga", "N", "Ga", "N", "Ga", "N", "Al", "N", "Al", "N", "Al", "N", "Al", "N", "Ga", "N", "Ga", "N", "Ga", "N", "Ga", "N", "Al", "N", "Al", "N", "Al", "N", "Al", "N", "Ga", "N", "Ga", "N", "Ga", "N", "Ga", "N", "Al", "N", "Al", "N", "Al", "N", "Al", "N", "Ga", "N", "Ga", "N", "Ga", "N", "Ga", "N", "Al", "Al", "Al", "Al", "N", "N", "N", "N", "N", "N", "N", "Ga", "N", "Ga", "Ga", "Ga", "Al", "Al", "Al", "N", "Al", "N", "N", "N", "N", "N", "N", "Ga", "N", "Ga", "Ga", "Ga", "V", "V", "V", "N", "V", "N", "Ir", "V", "V", "V", "Ir", "V", "Ir", "V", "V", "V", "V", "V", "V", "V", "V", "V", "Ir", "Ir", "Ir", "V", "V", "V", "Ir", "Ir", "Ir", "V", "V", "V", "V", "V", "V", "V", "V", "V", "V", "V", "V", "V", "V", "V", "Ir", "Ir", "Ir", "V", "V", "V", "Ir", "Ir", "Ir", "V", "V", "V", "V", "V", "V"], "cartesian_positions_angstrom": [[-2.018, -5.595, -16.364], [-5.22, -9.092, -16.32], [-5.145, -2.241, -16.238], [-1.33, -1.433, -15.288], [-3.639, -7.254, -15.321], [-2.866, -3.249, -15.258], [-7.554, -8.187, -15.301], [-6.694, -3.841, -15.1], [-5.957, -6.507, -15.104], [-9.131, -9.918, -15.092], [-3.703, -0.621, -14.833], [-4.409, -4.804, -14.795], [-1.918, -5.57, -14.038], [-5.015, -9.137, -13.947], [-5.808, -1.954, -13.535], [-6.285, -5.185, -13.495], [-3.196, -4.348, -13.231], [-2.884, -2.258, -13.084], [-3.402, -9.63, -13.108], [-6.496, -9.614, -12.985], [-2.99, -7.707, -13.023], [-6.714, -7.61, -12.961], [-6.192, -1.885, -11.516], [-6.283, -5.135, -11.486], [-3.159, -5.037, -11.42], [-0.036, -0.005, -11.336], [-3.08, -1.852, -11.268], [-3.195, 0.024, -11.228], [-3.184, -6.938, -11.264], [-6.338, -6.995, -11.211], [-1.544, -4.501, -10.527], [-4.742, -4.509, -10.515], [-1.463, -2.556, -10.498], [-4.703, -2.56, -10.488], [-4.733, -9.612, -10.39], [-7.931, -9.6, -10.376], [-4.742, -7.659, -10.401], [-7.922, -7.641, -10.338], [-7.855, -5.074, -8.667], [-4.725, -5.086, -8.667], [-1.53, -1.897, -8.661], [-4.713, -1.896, -8.655], [-1.571, -0.0, -8.597], [-4.742, -0.002, -8.589], [-4.728, -6.977, -8.598], [-7.88, -6.962, -8.562], [-3.144, -4.507, -7.756], [-6.287, -4.513, -7.738], [-6.3, -9.617, -7.706], [-3.156, -9.608, -7.686], [-3.127, -2.55, -7.752], [-6.272, -2.558, -7.719], [-6.296, -7.647, -7.698], [-3.163, -7.641, -7.686], [-3.145, -5.079, -5.917], [-3.148, -6.973, -5.885], [-6.29, -5.087, -5.91], [-6.291, -6.981, -5.891], [-3.147, -10.19, -5.887], [-6.288, -1.888, -5.905], [-6.291, -10.191, -5.896], [-3.142, -1.892, -5.923], [-4.718, -7.645, -4.994], [-4.718, -9.611, -4.994], [-7.864, -7.645, -4.994], [-7.864, -9.611, -4.994], [-1.573, -2.548, -4.994], [-1.573, -4.514, -4.994], [-4.718, -2.548, -4.994], [-4.718, -4.514, -4.994], [-1.573, -5.086, -3.178], [-7.864, -6.978, -3.178], [-4.718, -5.086, -3.178], [-4.718, -6.978, -3.178], [-7.864, -10.184, -3.178], [-4.718, -1.881, -3.178], [-4.718, -10.184, -3.178], [-1.573, -1.881, -3.178], [-3.145, -7.645, -2.27], [-3.145, -9.611, -2.27], [-6.291, -7.645, -2.27], [-6.291, -9.611, -2.27], [-6.291, -2.548, -2.27], [-6.291, -4.514, -2.27], [-3.145, -2.548, -2.27], [-3.145, -4.514, -2.27], [-6.291, -5.086, -0.454], [-6.291, -6.978, -0.454], [-3.145, -5.086, -0.454], [-3.145, -6.978, -0.454], [-6.291, -10.184, -0.454], [-3.145, -1.881, -0.454], [-3.145, -10.184, -0.454], [-6.291, -1.881, -0.454], [-7.864, -7.645, 0.454], [-7.864, -9.611, 0.454], [-4.718, -7.645, 0.454], [-4.718, -9.611, 0.454], [-4.718, -2.548, 0.454], [-4.718, -4.514, 0.454], [-1.573, -2.548, 0.454], [-1.573, -4.514, 0.454], [-4.718, -5.086, 2.27], [-4.718, -6.978, 2.27], [-1.573, -5.086, 2.27], [-7.864, -6.978, 2.27], [-4.718, -10.184, 2.27], [-1.573, -1.881, 2.27], [-7.864, -10.184, 2.27], [-4.718, -1.881, 2.27], [-6.291, -7.645, 3.178], [-6.291, -9.611, 3.178], [-3.145, -7.645, 3.178], [-3.145, -9.611, 3.178], [-3.145, -2.548, 3.178], [-3.145, -4.514, 3.178], [-6.291, -2.548, 3.178], [-6.291, -4.514, 3.178], [-3.145, -5.086, 4.994], [-3.145, -6.978, 4.994], [-6.291, -5.086, 4.994], [-6.291, -6.978, 4.994], [-3.145, -10.184, 4.994], [-6.291, -1.881, 4.994], [-6.291, -10.184, 4.994], [-3.145, -1.881, 4.994], [-4.715, -7.643, 5.908], [-4.715, -9.607, 5.891], [-7.865, -7.638, 5.91], [-7.863, -9.602, 5.886], [-1.572, -2.545, 5.913], [-1.577, -4.507, 5.904], [-4.717, -2.547, 5.9], [-4.719, -4.508, 5.895], [-4.711, 0.023, 7.693], [-1.557, 0.019, 7.702], [-4.727, -5.086, 7.706], [-1.59, -5.081, 7.723], [-4.708, -1.872, 7.711], [-7.863, -6.974, 7.727], [-4.705, -6.978, 7.724], [-1.568, -1.881, 7.742], [-6.281, -9.605, 8.574], [-6.295, -4.488, 8.598], [-3.128, -9.598, 8.601], [-6.281, -7.639, 8.635], [-3.176, -4.506, 8.634], [-6.264, -2.531, 8.636], [-3.157, -2.55, 8.639], [-3.138, -7.632, 8.67], [-3.104, 0.009, 10.36], [-6.325, -5.072, 10.39], [-6.265, 0.037, 10.413], [-6.273, -6.945, 10.42], [-3.221, -5.07, 10.463], [-6.239, -1.851, 10.466], [-3.117, -6.954, 10.496], [-3.154, -1.882, 10.473], [-4.702, -9.52, 11.18], [-7.807, -9.582, 11.229], [-1.614, -4.489, 11.239], [-1.543, -2.549, 11.285], [-4.817, -4.456, 11.398], [-7.8, -7.606, 11.49], [-4.717, -7.454, 11.509], [-4.711, -2.467, 11.518], [-7.842, -5.371, 12.971], [-4.88, -9.52, 13.027], [-7.452, -9.874, 13.036], [-1.367, -1.989, 13.092], [-5.324, -4.944, 13.251], [-4.558, -1.571, 13.362], [-6.541, -7.528, 13.92], [-4.173, -6.873, 14.158], [-2.782, -1.582, 14.225], [-7.163, -3.418, 14.255], [-6.386, -0.764, 14.221], [-8.894, -8.425, 14.373], [-3.312, -4.34, 14.368], [-4.908, -2.566, 15.256], [-7.927, -5.892, 15.42], [-4.976, -9.333, 15.435], [-4.085, -5.068, 16.648], [-0.929, -1.688, 16.584], [-7.218, -8.461, 16.559], [-2.537, -3.342, 16.633], [-8.796, -10.186, 16.582], [-5.683, -6.756, 16.58], [-6.423, -4.228, 16.619], [-3.33, -0.821, 16.616], [-3.32, -7.607, 16.647], [-8.012, -5.93, 17.828], [-4.877, -2.514, 17.822], [-4.882, -9.307, 17.798], [-3.302, -4.217, 19.053], [-6.457, -0.817, 19.016], [-6.449, -7.62, 19.013], [-2.531, -1.669, 18.997], [-8.817, -8.467, 19.018], [-5.668, -5.078, 19.038], [-7.219, -3.381, 19.003], [-4.09, 0.04, 19.025], [-4.082, -6.76, 19.036], [-8.023, -5.922, 20.257], [-4.876, -2.523, 20.216], [-4.88, -9.307, 20.232], [-4.076, -5.07, 21.461], [-0.93, -1.676, 21.431], [-7.228, -8.467, 21.437], [-2.524, -3.364, 21.45], [-8.821, -10.172, 21.426], [-5.677, -6.764, 21.455], [-6.452, -4.224, 21.459], [-3.3, -0.827, 21.426], [-3.297, -7.622, 21.448], [-8.015, -5.923, 22.676], [-4.885, -2.538, 22.672], [-4.863, -9.31, 22.635], [-3.274, -4.21, 23.855], [-6.442, -0.817, 23.84], [-6.463, -7.637, 23.865], [-2.547, -1.683, 23.833], [-8.826, -8.456, 23.909], [-5.67, -5.064, 23.922], [-7.211, -3.381, 23.922], [-4.08, 0.055, 23.805], [-4.057, -6.746, 23.856]]}}], "notes_on_the_results": {"notes": ["the search could add or remove atoms at the chemical potentials given, as if from a reservoir, and the interface energy includes what that gained; had the two crystals been their only source, with pure elements left over or the alloy's proportions shifted, the same cells would give 2.43 J/m², or less if those elements reacted in turn"]}, "run_times": ["structure search with the learned potential PET-MAD (227 atoms): 749 s on 16 vCPUs (Intel Xeon).", "r²SCAN relaxation of a contact's cell in our DFT code (227 atoms): 288 s on 32 vCPUs (AMD EPYC).", "r²SCAN single point of a contact's cell in our DFT code (227 atoms): 194 s on 32 vCPUs (AMD EPYC).", "r²SCAN single point of the bulk semiconductor in our DFT code (4 atoms): 5 s on 16 vCPUs (Intel Xeon).", "r²SCAN single points of the bulk references in our DFT code, 5 runs (1 to 8 atoms): 4 to 20 s each on 8 vCPUs (AMD EPYC, Intel Xeon).", "r²SCAN single points of the bulk references in our DFT code, 2 runs (1 to 4 atoms): 5 to 7 s each on 16 vCPUs (AMD EPYC)."]}